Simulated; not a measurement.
{"material": "amorphous Al₀.₆Nb₀.₄O₁.₉ on GaN", "family": "amorphous insulators on GaN and silicon carbide", "design": {"channel": "GaN", "host": "Al", "guest": "Nb", "share": 0.4, "nitrogen": 0}, "what": "one cell of amorphous Al₀.₆Nb₀.₄O₁.₉", "formula": "Al23Nb15O72", "method": "Quenched from the melt with the learned potential PET-MAD, which also gave the vibrations, and relaxed with its cell in r²SCAN (our DFT code). The gap with vibrations is from one snapshot, so its difference from the gap at rest is noisy. A gap is at Γ. It passes over one filled level for every 20 anions, and up to as many empty ones that are spread over fewer than ten atoms. The number of empty levels that are passed over is 4 in r²SCAN, 4 in HSE06, and in dielectric-dependent PBE0 4 at rest and 2 in the snapshot. So those four gaps may not all end on the same level. With 2 empty levels passed over in each, and the same filled ones, the gaps would be 3.56, 4.65, 5.82 and 5.58 eV. Our DFT code is version 0.2.0, and VASP is version 6.6.1, in our patched build r10. PET-MAD gives forces in two ways, as the gradient of its energy and by a quicker direct prediction, which needn't agree with it. This cell was quenched with the gradient, and the glasses in the method's own check against measurements with the direct forces. The optical permittivity is from r²SCAN in VASP.", "check_against_measurements": {"summary": "Barriers for holes were compared with 18 photoemission values from three groups, mostly of simple oxides on GaN. A change of insulator within one group's values was 0.63 eV off, against 1.03 eV for predicting no change, but among the metal oxides alone it was hardly better than predicting no change. Barriers for electrons failed the same check (1.6 eV off, no better than no change), and oxynitrides, the interface's own dipole and the other properties are unchecked.", "properties": {"barrier for holes": {"bar": "missed, with an error in a change of 0.63 eV, where 0.5 was allowed and predicting no change gives 1.03", "least_change_taken_as_resolved": "0.65 eV"}}, "failed": {"barrier for electrons": "an error in a change of 1.63 eV, against a bar of 0.50 and 1.60 for predicting no change"}}, "known_limit": "Against 12 measured cases on GaN and SiC, ten of this method's conduction edges were within about 0.8 eV, as often high as low. MgO's was about 3 eV too low, and that of an oxide of Al and Ti 1.5 eV too high. So a change in the barrier for electrons between insulators was no better than predicting none.", "caveats": ["By our own rule, a cell is partly crystallised if its cations' strongest Bragg peak is over half a perfect crystal's. Glassy ones have 0.15 to 0.4 of it, and some lie between.", "The hybrid's gaps of these glasses can miss those of real films by about 2 eV either way. Silica's is 9.9 eV against a measured 8.9 (Afanas'ev and Stesmans, 2000), and MgO's barriers on GaN are 2.3 eV for holes and 0.1 for electrons, against a measured 1.2 and 2.8 (Supardan and colleagues, 2019)."], "quench_ps": 14.1, "partly_crystallised": false, "density_g_cm3": 3.527, "optical_permittivity_zz": 3.406, "gap_ev": {"r2scan": 3.748, "hse06": 4.84, "dielectric_dependent_pbe0": 6.021, "dielectric_dependent_pbe0_with_vibrations": 5.579}, "cations": {"Al": {"anions_around": 4.391, "median_bond_angstrom": 1.799}, "Nb": {"anions_around": 5.867, "median_bond_angstrom": 1.974}}, "largest_force_left_ev_angstrom": 0.053, "structure_from_learned_potential": {"lattice_angstrom": [[11.479, 0.0, 0.0], [0.0, 11.479, 0.0], [0.0, 0.0, 11.479]], "sites_fractional": [["O", 0.1874, 0.0466, 0.3617], ["O", 0.4432, 0.592, 0.9972], ["O", 0.0198, 0.1813, 0.7803], ["O", 0.9652, 0.3652, 0.6379], ["O", 0.566, 0.996, 0.5323], ["Al", 0.8677, 0.7652, 0.4139], ["O", 0.1378, 0.2807, 0.9624], ["O", 0.2563, 0.487, 0.9271], ["O", 0.5415, 0.2046, 0.6278], ["Nb", 0.1054, 0.5585, 0.1894], ["O", 0.8941, 0.1755, 0.3263], ["Al", 0.7405, 0.5329, 0.7533], ["O", 0.0151, 0.5549, 0.0277], ["O", 0.5245, 0.1175, 0.1699], ["Al", 0.2056, 0.563, 0.4829], ["O", 0.1947, 0.7163, 0.899], ["Al", 0.1586, 0.266, 0.1298], ["Nb", 0.6739, 0.3412, 0.9809], ["Al", 0.6849, 0.2135, 0.5545], ["Al", 0.2527, 0.3393, 0.8715], ["Al", 0.4369, 0.1026, 0.5581], ["O", 0.7784, 0.4545, 0.0319], ["O", 0.9566, 0.0911, 0.9951], ["Al", 0.0425, 0.872, 0.5905], ["O", 0.2083, 0.4218, 0.1451], ["O", 0.0208, 0.0254, 0.5992], ["O", 0.8028, 0.9669, 0.0673], ["O", 0.012, 0.6976, 0.218], ["O", 0.1689, 0.6255, 0.3451], ["O", 0.6598, 0.1957, 0.4087], ["O", 0.2019, 0.3777, 0.7247], ["Al", 0.1479, 0.0117, 0.2227], ["O", 0.5137, 0.747, 0.5886], ["O", 0.8758, 0.6112, 0.4221], ["O", 0.4286, 0.1196, 0.4006], ["O", 0.4412, 0.8224, 0.8377], ["Nb", 0.0884, 0.1243, 0.9223], ["Nb", 0.9714, 0.178, 0.6226], ["Nb", 0.6487, 0.0614, 0.071], ["O", 0.6955, 0.3594, 0.5989], ["O", 0.0471, 0.5596, 0.7949], ["O", 0.5597, 0.7149, 0.3441], ["O", 0.3806, 0.6236, 0.7487], ["O", 0.5754, 0.9264, 0.0267], ["O", 0.6988, 0.5063, 0.2796], ["Nb", 0.8852, 0.1175, 0.1587], ["O", 0.3676, 0.9978, 0.6576], ["Al", 0.4435, 0.2037, 0.916], ["O", 0.0386, 0.8353, 0.0381], ["O", 0.2128, 0.6445, 0.1028], ["O", 0.18, 0.8589, 0.2188], ["O", 0.7171, 0.3953, 0.8217], ["O", 0.2414, 0.4182, 0.4818], ["Nb", 0.5509, 0.56, 0.3258], ["Al", 0.311, 0.0588, 0.7862], ["O", 0.1903, 0.8376, 0.6068], ["Nb", 0.5687, 0.0889, 0.3278], ["Al", 0.1056, 0.77, 0.322], ["Al", 0.8427, 0.5031, 0.3212], ["O", 0.9609, 0.79, 0.6848], ["O", 0.9986, 0.2533, 0.1592], ["O", 0.4047, 0.051, 0.9093], ["Al", 0.078, 0.4541, 0.6872], ["Nb", 0.3848, 0.459, 0.0737], ["O", 0.5947, 0.5422, 0.7034], ["Nb", 0.5676, 0.3686, 0.7015], ["O", 0.9891, 0.0006, 0.2049], ["O", 0.7315, 0.0869, 0.2227], ["O", 0.0692, 0.5491, 0.5624], ["Nb", 0.592, 0.8473, 0.4685], ["Al", 0.8615, 0.5776, 0.9979], ["O", 0.3251, 0.2145, 0.8041], ["O", 0.016, 0.8151, 0.442], ["Al", 0.9201, 0.4946, 0.5373], ["O", 0.065, 0.2283, 0.4813], ["O", 0.1776, 0.0125, 0.8446], ["O", 0.7685, 0.2169, 0.052], ["Al", 0.4615, 0.5894, 0.6122], ["Al", 0.1293, 0.5786, 0.9248], ["Nb", 0.3477, 0.8228, 0.5862], ["Al", 0.188, 0.7979, 0.0673], ["Al", 0.4392, 0.9142, 0.9626], ["Al", 0.9337, 0.6584, 0.7425], ["O", 0.4217, 0.5065, 0.2277], ["O", 0.841, 0.8256, 0.2769], ["O", 0.8149, 0.1534, 0.6074], ["O", 0.8454, 0.5679, 0.6485], ["Al", 0.2945, 0.3454, 0.6009], ["O", 0.321, 0.6473, 0.5412], ["O", 0.5922, 0.1677, 0.9548], ["Nb", 0.896, 0.8336, 0.1244], ["O", 0.5232, 0.5251, 0.4753], ["O", 0.2995, 0.1993, 0.5527], ["O", 0.422, 0.4216, 0.6421], ["O", 0.826, 0.6187, 0.8531], ["Al", 0.2102, 0.1795, 0.4234], ["O", 0.8843, 0.3916, 0.4252], ["O", 0.3556, 0.3026, 0.0054], ["O", 0.5475, 0.3937, 0.072], ["O", 0.5204, 0.33, 0.8552], ["Nb", 0.9971, 0.2935, 0.3332], ["O", 0.1652, 0.2655, 0.2953], ["O", 0.594, 0.9282, 0.3199], ["Nb", 0.3599, 0.6911, 0.8879], ["O", 0.7467, 0.815, 0.4948], ["O", 0.9741, 0.4584, 0.247], ["O", 0.1778, 0.1099, 0.1018], ["O", 0.331, 0.8356, 0.0297], ["O", 0.8206, 0.7037, 0.071], ["O", 0.3825, 0.8716, 0.4471]]}, "structure_after_r2scan": {"lattice_angstrom": [[11.313, 0.205, -0.004], [0.205, 11.298, 0.096], [-0.004, 0.096, 11.666]], "sites_fractional": [["O", 0.1836, 0.0392, 0.3642], ["O", 0.4467, 0.5807, 0.9834], ["O", 0.0173, 0.1757, 0.7759], ["O", 0.9651, 0.3675, 0.6373], ["O", 0.5622, 0.0076, 0.5186], ["Al", 0.8635, 0.7667, 0.4053], ["O", 0.1368, 0.2752, 0.9622], ["O", 0.2541, 0.4846, 0.9224], ["O", 0.5399, 0.2048, 0.633], ["Nb", 0.1038, 0.5546, 0.1809], ["O", 0.9, 0.1741, 0.3307], ["Al", 0.7369, 0.5346, 0.7504], ["O", 0.0156, 0.5604, 0.0208], ["O", 0.5156, 0.1379, 0.182], ["Al", 0.2054, 0.5568, 0.4771], ["O", 0.1974, 0.7196, 0.9055], ["Al", 0.1656, 0.2555, 0.1312], ["Nb", 0.6748, 0.3443, 0.9839], ["Al", 0.6807, 0.2183, 0.5521], ["Al", 0.2519, 0.3353, 0.8738], ["Al", 0.4348, 0.0993, 0.567], ["O", 0.7734, 0.4648, 0.026], ["O", 0.9584, 0.0964, 0.003], ["Al", 0.0353, 0.8708, 0.5779], ["O", 0.2074, 0.4142, 0.1403], ["O", 0.0223, 0.0253, 0.5916], ["O", 0.8017, 0.9782, 0.0738], ["O", 0.0124, 0.7009, 0.2113], ["O", 0.166, 0.6153, 0.3387], ["O", 0.6428, 0.2133, 0.4101], ["O", 0.1999, 0.3746, 0.7277], ["Al", 0.1525, 0.0054, 0.2256], ["O", 0.5174, 0.7431, 0.5768], ["O", 0.8718, 0.6108, 0.4178], ["O", 0.4041, 0.1348, 0.404], ["O", 0.4873, 0.8062, 0.8675], ["Nb", 0.0846, 0.1229, 0.918], ["Nb", 0.9743, 0.1799, 0.6165], ["Nb", 0.645, 0.0641, 0.0916], ["O", 0.6929, 0.362, 0.6043], ["O", 0.0455, 0.5679, 0.7874], ["O", 0.5516, 0.7164, 0.3405], ["O", 0.3711, 0.6692, 0.7314], ["O", 0.5737, 0.9246, 0.0676], ["O", 0.6956, 0.5036, 0.2789], ["Nb", 0.8863, 0.1206, 0.1666], ["O", 0.3759, 0.9853, 0.6688], ["Al", 0.4495, 0.1983, 0.9219], ["O", 0.0408, 0.839, 0.0366], ["O", 0.2225, 0.6363, 0.105], ["O", 0.1879, 0.85, 0.2157], ["O", 0.7165, 0.3963, 0.8212], ["O", 0.2474, 0.4101, 0.4837], ["Nb", 0.545, 0.5582, 0.3249], ["Al", 0.3197, 0.0522, 0.7947], ["O", 0.1837, 0.8345, 0.6032], ["Nb", 0.5548, 0.1014, 0.3362], ["Al", 0.1071, 0.7653, 0.3164], ["Al", 0.8417, 0.5007, 0.3203], ["O", 0.9481, 0.7957, 0.6714], ["O", 0.0059, 0.2497, 0.1651], ["O", 0.4199, 0.0421, 0.9121], ["Al", 0.0765, 0.4572, 0.685], ["Nb", 0.3802, 0.4576, 0.0727], ["O", 0.5866, 0.5452, 0.7058], ["Nb", 0.5669, 0.3672, 0.7083], ["O", 0.9907, 0.9935, 0.2083], ["O", 0.7298, 0.0915, 0.2358], ["O", 0.0687, 0.5493, 0.5579], ["Nb", 0.5825, 0.8484, 0.4582], ["Al", 0.8575, 0.5855, 0.9893], ["O", 0.331, 0.21, 0.8103], ["O", 0.0136, 0.8131, 0.4329], ["Al", 0.9174, 0.4962, 0.5338], ["O", 0.0742, 0.2284, 0.4815], ["O", 0.1864, 0.0073, 0.8534], ["O", 0.7704, 0.2284, 0.0682], ["Al", 0.4597, 0.5893, 0.6069], ["Al", 0.1283, 0.5832, 0.915], ["Nb", 0.3423, 0.8167, 0.5888], ["Al", 0.1913, 0.7934, 0.063], ["Al", 0.4566, 0.9071, 0.9773], ["Al", 0.9242, 0.6644, 0.7337], ["O", 0.4189, 0.5069, 0.2227], ["O", 0.8332, 0.8234, 0.2693], ["O", 0.817, 0.1567, 0.5964], ["O", 0.8393, 0.571, 0.6437], ["Al", 0.295, 0.3403, 0.6074], ["O", 0.3195, 0.644, 0.53], ["O", 0.6006, 0.1638, 0.9642], ["Nb", 0.8977, 0.8362, 0.1226], ["O", 0.5219, 0.5196, 0.4726], ["O", 0.2953, 0.1897, 0.5701], ["O", 0.4166, 0.4279, 0.6502], ["O", 0.8204, 0.6243, 0.8453], ["Al", 0.2343, 0.1692, 0.4198], ["O", 0.8884, 0.39, 0.4253], ["O", 0.3561, 0.2975, 0.009], ["O", 0.546, 0.3894, 0.0748], ["O", 0.522, 0.3275, 0.861], ["Nb", 0.0068, 0.289, 0.3356], ["O", 0.1778, 0.261, 0.2954], ["O", 0.5806, 0.9381, 0.3144], ["Nb", 0.3702, 0.6979, 0.8874], ["O", 0.7407, 0.8191, 0.4839], ["O", 0.9738, 0.457, 0.2443], ["O", 0.1874, 0.1004, 0.1066], ["O", 0.3348, 0.83, 0.0199], ["O", 0.819, 0.7146, 0.0594], ["O", 0.3809, 0.8785, 0.4546]]}, "run_times": ["r²SCAN and HSE06 on the channel's crystal in our DFT code (4 atoms): 11 s on 16 vCPUs (Intel Xeon).", "melt and quench of the insulator on the channel with PET-MAD, 10 runs (293 atoms): 751 to 2,015 s each on 16 vCPUs (AMD EPYC, Intel Xeon).", "r²SCAN relaxation of the stack in our DFT code, 10 runs (383 atoms): 513 to 1,626 s each on 16 vCPUs (Intel Xeon).", "melt, quench and vibrations of the glass with PET-MAD, on its energy's gradient, 6 runs (110 atoms): 4,054 to 4,277 s each on 4 vCPUs (AMD EPYC).", "r²SCAN relaxation of the glass in our DFT code, 6 runs (110 atoms): 140 to 361 s each on 16 vCPUs (AMD EPYC, Intel Xeon).", "levels of the glass in our DFT code, once with HSE06 and twice with dielectric-dependent PBE0, 6 runs (110 atoms): 184 to 586 s each on 16 vCPUs (AMD EPYC, Intel Xeon)."]}